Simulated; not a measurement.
{"formula": "Al2CS", "space_group": "P-4m2", "property": "point defect", "of": {"defect": "Fe on Al's site"}, "method": {"name": "HSE06 supercell at one k-point, with the atoms held where r²SCAN left them after a search in PBEsol, and corrected for its size", "program": "VASP 6.6.1, with our DFT code for the band gap and the permittivities, and pydefect 0.10.1 for the correction", "known_error": "Twelve levels of V to Ni in five semiconductors, none an oxide or halide, lay 0.2 eV too near the valence band on average and up to 0.75."}, "notes": ["Charges from +3 to −3 were calculated, in a supercell of 64 atoms whose images lie 10.3 Å apart. There, at one mean-value k-point, away from Γ, VASP relaxed 34 defect structures with PBEsol, and then, with r²SCAN, the best at each charge that the defect held. A relaxation stops, often at its first step in the second functional, once it is predicted to gain under 4 meV more in the first or 8 meV in the second, and that gain is counted. One that runs out of steps may have up to 50 meV left. The size correction (after Kumagai and Oba) uses a static permittivity of 9.4 to 11.0 by axis.", "VASP then ran HSE06 on four of the defect's structures and on the perfect cell, with the atoms held. Those are the states that were stable in r²SCAN or might become so, with any other spin that lay lowest in PBEsol but that neither of the two could hold, and the hybrid hasn't tested any other charge. The valence-band top is the perfect cell's highest level, moved by r²SCAN's step from its k-point to the true top, and the gap of 1.2 eV is HSE06's by our DFT code.", "Where Fe has a partly filled d or f shell, its levels are less sure, since its structures and spins come from semilocal functionals, and a hybrid too can misplace such a shell.", "Only the nearest neighbours are listed, so longer bonds may be left out."], "caution": "Some of these results are doubtful; see the notes after them.", "structure": {"cell": {"a": 3.443, "c": 5.131}, "sites": [["Al", "2g", 0, 0.5, 0.1885], ["C", "1a", 0, 0, 0], ["S", "1c", 0.5, 0.5, 0.5]], "relaxed_in": "r²SCAN", "starting_structure": "a calculated one from the Open Quantum Materials Database"}, "values": {"host_band_gap_eV": 1.19, "stable_charges": [1, 0], "transition_levels": [{"charges": "+1/0", "above_valence_band_eV": 0.42, "below_conduction_band_eV": 0.77}]}, "ground_state": {"method": "r²SCAN", "program": "our DFT code", "energy_above_hull_meV_per_atom": 48, "magnetic_order": "none"}, "notes_on_the_results": {"notes": ["As the Fermi level rises through the gap, the defect's charge goes from +1 to 0. (+1/0) lies 0.42 eV above the valence-band top and 0.77 eV below the conduction-band bottom. No negative state was found to be stable in the gap (though the crossing (0/−1) lies only 0.16 eV inside the conduction band).", "Counting from the valence-band top, the study from r²SCAN's energies, in the same gap, has (+2/+1) at 0.14 eV; (+1/0) at 0.79 eV.", "At a charge of 0, with five unpaired electrons and 88% of the atoms' spin on one Fe, it has 2 C at 2.00 Å and 2 S at 2.37 Å, where Al had 2 C at 1.97 Å and 2 S at 2.35 Å. At a charge of +1, with four unpaired electrons and 89% of the atoms' spin on one Fe, it has 2 C at 1.95 Å and 2 S at 2.34 Å, where Al had 2 C at 1.97 Å and 2 S at 2.35 Å.", "In r²SCAN another spin lay about as low at a charge of +1. The hybrid may not have been run with that spin, so such a charge may be more stable than it seems here.", "The remaining notes are on the crystal's structure and ground state.", "The crystal lies 48 meV per atom above another structure of this formula, one from OQMD in space group I-42d.", "At its size, the gap in r²SCAN is typically 20 to 40% too narrow, by our tests, and can be under half the real one."]}, "run_times": {"this_property": ["Our DFT code, r²SCAN single point (4 atoms, 150 k-points): 5 s on 4 vCPUs (Intel Xeon).", "Our DFT code, HSE06 single point with band energies (4 atoms, 256 k-points, bands at 1 k-point): 13 s on 16 vCPUs (Intel Xeon).", "Our DFT code, r²SCAN single point with band energies (4 atoms, 432 k-points, bands at 4 k-points): 8 s on 4 vCPUs (Intel Xeon).", "Our DFT code, r²SCAN DFPT Γ-point phonons, permittivity and Born charges with their ground state (4 atoms, 256 k-points, further k-points of its own for the field's response): 20 s on 4 vCPUs (AMD EPYC).", "pydefect, finite-size charge corrections, 42 runs: 2 to 3 s each on 4 vCPUs, summing to 98 s.", "Its runs, timed or not, include those on the perfect crystal, and the semilocal search for the defect's structures."]}}